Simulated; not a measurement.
{"formula": "C12H14N6O", "space_group": "Cc", "property": "electric field gradients and quadrupole couplings", "method": {"name": "r²SCAN+rVV10", "program": "dft", "known_error": "In our tests on 74 crystals, 83 quadrupole couplings of various elements lay typically 10% from the measured ones, and within 25% four times in five, though small ones can be far off."}, "notes": ["The gradients are for atoms at rest. Vzz is the tensor's principal value of largest size. A coupling is the size of eQVzz/h, for the isotope's tabulated quadrupole moment Q (Stone, IAEA, INDC(NDS)-0833, 2021). A site's number counts its element's sites in the structure's order.", "Our tests had no ²H, and no ¹⁴N in a molecule. Where water or a CH₃, NH₃ or NH₄ group turns, a measured coupling is an average, and can be far smaller.", "The remaining notes are on the crystal's structure and ground state.", "In a crystal of molecules, the gap in r²SCAN+rVV10 was typically 35 to 45% narrower than by G₀W₀ in our tests."], "caution": "Some of these results are doubtful; see the notes after them.", "values": {"sites": {"C1": {"Vzz_1e21_V_per_m2": 1.68, "asymmetry": 0.25}, "C2": {"Vzz_1e21_V_per_m2": -2.89, "asymmetry": 0.11}, "C3": {"Vzz_1e21_V_per_m2": 4.53, "asymmetry": 0.08}, "C4": {"Vzz_1e21_V_per_m2": 1.53, "asymmetry": 0.3}, "C5": {"Vzz_1e21_V_per_m2": -1.98, "asymmetry": 0.92}, "C6": {"Vzz_1e21_V_per_m2": -2.74, "asymmetry": 0.03}, "C7": {"Vzz_1e21_V_per_m2": 1.97, "asymmetry": 0.95}, "C8": {"Vzz_1e21_V_per_m2": 1.64, "asymmetry": 0.47}, "C9": {"Vzz_1e21_V_per_m2": -2.72, "asymmetry": 0.11}, "C10": {"Vzz_1e21_V_per_m2": -2.87, "asymmetry": 0.04}, "C11": {"Vzz_1e21_V_per_m2": 2.1, "asymmetry": 0.99}, "C12": {"Vzz_1e21_V_per_m2": 3.3, "asymmetry": 0.74}, "H1": {"Vzz_1e21_V_per_m2": 3.01, "asymmetry": 0.06, "isotope": "2H", "quadrupole_coupling_size_MHz": 0.208, "highest_NQR_line_MHz": 0.159}, "H2": {"Vzz_1e21_V_per_m2": 2.68, "asymmetry": 0.09, "isotope": "2H", "quadrupole_coupling_size_MHz": 0.186, "highest_NQR_line_MHz": 0.143}, "H3": {"Vzz_1e21_V_per_m2": 2.99, "asymmetry": 0.07, "isotope": "2H", "quadrupole_coupling_size_MHz": 0.206, "highest_NQR_line_MHz": 0.158}, "H4": {"Vzz_1e21_V_per_m2": 2.91, "asymmetry": 0.08, "isotope": "2H", "quadrupole_coupling_size_MHz": 0.201, "highest_NQR_line_MHz": 0.155}, "H5": {"Vzz_1e21_V_per_m2": 2.68, "asymmetry": 0.1, "isotope": "2H", "quadrupole_coupling_size_MHz": 0.185, "highest_NQR_line_MHz": 0.143}, "H6": {"Vzz_1e21_V_per_m2": 2.87, "asymmetry": 0.07, "isotope": "2H", "quadrupole_coupling_size_MHz": 0.198, "highest_NQR_line_MHz": 0.152}, "H7": {"Vzz_1e21_V_per_m2": 2.73, "asymmetry": 0.09, "isotope": "2H", "quadrupole_coupling_size_MHz": 0.189, "highest_NQR_line_MHz": 0.146}, "H8": {"Vzz_1e21_V_per_m2": 2.83, "asymmetry": 0.1, "isotope": "2H", "quadrupole_coupling_size_MHz": 0.196, "highest_NQR_line_MHz": 0.152}, "H9": {"Vzz_1e21_V_per_m2": 2.92, "asymmetry": 0.05, "isotope": "2H", "quadrupole_coupling_size_MHz": 0.202, "highest_NQR_line_MHz": 0.154}, "H10": {"Vzz_1e21_V_per_m2": 2.94, "asymmetry": 0.05, "isotope": "2H", "quadrupole_coupling_size_MHz": 0.203, "highest_NQR_line_MHz": 0.155}, "H11": {"Vzz_1e21_V_per_m2": 2.82, "asymmetry": 0.07, "isotope": "2H", "quadrupole_coupling_size_MHz": 0.195, "highest_NQR_line_MHz": 0.15}, "H12": {"Vzz_1e21_V_per_m2": 2.91, "asymmetry": 0.09, "isotope": "2H", "quadrupole_coupling_size_MHz": 0.201, "highest_NQR_line_MHz": 0.155}, "H13": {"Vzz_1e21_V_per_m2": 2.65, "asymmetry": 0.09, "isotope": "2H", "quadrupole_coupling_size_MHz": 0.183, "highest_NQR_line_MHz": 0.141}, "H14": {"Vzz_1e21_V_per_m2": 2.66, "asymmetry": 0.06, "isotope": "2H", "quadrupole_coupling_size_MHz": 0.184, "highest_NQR_line_MHz": 0.141}, "O": {"Vzz_1e21_V_per_m2": 18.8, "asymmetry": 1.0, "isotope": "17O", "quadrupole_coupling_size_MHz": 11.6, "highest_NQR_line_MHz": 3.07}, "N1": {"Vzz_1e21_V_per_m2": -8.79, "asymmetry": 0.88, "Vzz_axis": "at 34° to its shortest bond (to C)", "isotope": "14N", "quadrupole_coupling_size_MHz": 4.34, "highest_NQR_line_MHz": 4.22}, "N2": {"Vzz_1e21_V_per_m2": -7.95, "asymmetry": 0.33, "Vzz_axis": "at 88° to its shortest bond (to C)", "isotope": "14N", "quadrupole_coupling_size_MHz": 3.93, "highest_NQR_line_MHz": 3.27}, "N3": {"Vzz_1e21_V_per_m2": -8.89, "asymmetry": 0.84, "Vzz_axis": "at 34° to its shortest bond (to C)", "isotope": "14N", "quadrupole_coupling_size_MHz": 4.39, "highest_NQR_line_MHz": 4.22}, "N4": {"Vzz_1e21_V_per_m2": -9.06, "asymmetry": 0.84, "Vzz_axis": "at 34° to its shortest bond (to C)", "isotope": "14N", "quadrupole_coupling_size_MHz": 4.48, "highest_NQR_line_MHz": 4.3}, "N5": {"Vzz_1e21_V_per_m2": -7.66, "asymmetry": 0.29, "Vzz_axis": "at 89° to its shortest bond (to N)", "isotope": "14N", "quadrupole_coupling_size_MHz": 3.79, "highest_NQR_line_MHz": 3.11}, "N6": {"Vzz_1e21_V_per_m2": -8.0, "asymmetry": 0.29, "Vzz_axis": "at 88° to its shortest bond (to N)", "isotope": "14N", "quadrupole_coupling_size_MHz": 3.95, "highest_NQR_line_MHz": 3.25}}}, "structure": {"cell": {"a": 12.41, "b": 12.202, "c": 8.344, "beta": 102.62}, "sites": [["C", "4a", 0, -0.0026, 0], ["C", "4a", 0.0035, 0.1023, 0.0603], ["C", "4a", 0.0639, 0.4454, 0.1184], ["C", "4a", 0.0811, 0.2864, 0.6177], ["C", "4a", 0.1461, 0.2654, 0.7753], ["C", "4a", 0.1537, 0.2829, 0.5147], ["C", "4a", 0.2757, 0.0555, 0.2497], ["C", "4a", 0.3005, 0.1378, 0.1454], ["C", "4a", 0.3367, 0.2252, 0.2477], ["C", "4a", 0.3571, 0.2522, 0.5559], ["C", "4a", 0.3874, 0.4775, 0.9328], ["C", "4a", 0.4426, 0.1897, 0.6848], ["H", "4a", -0.0062, 0.3022, 0.5845], ["H", "4a", -0.0041, 0.4892, 0.0384], ["H", "4a", 0.0691, 0.0569, 0.5044], ["H", "4a", 0.0715, 0.1526, 0.1209], ["H", "4a", 0.0802, 0.4816, 0.2414], ["H", "4a", 0.1208, 0.2607, 0.8911], ["H", "4a", 0.1385, 0.4513, 0.0701], ["H", "4a", 0.1435, 0.295, 0.3842], ["H", "4a", 0.2437, 0.0259, 0.7181], ["H", "4a", 0.2931, 0.1347, 0.0144], ["H", "4a", 0.3484, 0.4039, 0.8753], ["H", "4a", 0.3635, 0.3065, 0.2238], ["H", "4a", 0.4039, 0.1141, 0.7132], ["H", "4a", 0.4627, 0.2402, 0.7954], ["O", "4a", 0.0383, 0.3314, 0.1246], ["N", "4a", 0.2515, 0.2495, 0.771], ["N", "4a", 0.2541, 0.2605, 0.6106], ["N", "4a", 0.2951, 0.0883, 0.4053], ["N", "4a", 0.325, 0.4367, 0.449], ["N", "4a", 0.3331, 0.1917, 0.4016], ["N", "4a", 0.3972, 0.3608, 0.5281]], "relaxed_in": "r²SCAN+rVV10", "starting_structure": "a measured one from the Crystallography Open Database"}, "ground_state": {"method": "r²SCAN+rVV10", "program": "dft", "energy_above_hull_meV_per_atom": 300, "magnetic_order": "none"}, "notes_on_the_results": {"notes": ["By Löwdin's projections, N1's p orbital along the axis of Vzz holds 1.53 electrons, and the two across it 1.13 each on average; N3's p orbital along the axis of Vzz holds 1.54 electrons, and the two across it 1.13 each on average; N4's p orbital along the axis of Vzz holds 1.54 electrons, and the two across it 1.12 each on average. These counts move charge from anions to cations, so they compare only between sites with like neighbours, and to about 0.03 electron. In our tests such counts followed large changes of a gradient, but not always those of about 10%.", "Where the asymmetry is near 1, Vzz's sign and axis say little."]}, "run_times": {"this_property": ["r²SCAN+rVV10 single point with electric field gradients (66 atoms, 60 k-points): 35 s on 16 vCPUs (Intel Xeon).", "r²SCAN+rVV10 single point (66 atoms, 60 k-points): 57 s on 16 vCPUs (Intel Xeon).", "Together these used 25 vCPU-minutes."]}}